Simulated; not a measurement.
{"material": "amorphous Al₇₀Hf₂₂Si₈ oxynitride with 34% N", "family": "amorphous high-κ oxides", "design": {"base": "Al", "second": "Hf", "second_percent": 22, "third": "Si", "third_percent": 8, "fourth": null, "fourth_percent": 0, "nitrogen": 34}, "nominal_atomic_percent": {"Al": 29.04, "Hf": 9.13, "N": 19.89, "O": 38.62, "Si": 3.32}, "method": "One cell of this glass, which learned potentials quenched from the melt and DFT then relaxed. One cell's values scatter about the glass's. Springs kept the hot anions from pairing. So fast a quench leaves more disorder than a real glass has, and the composition may really crystallise or unmix. VASP then calculated the cells in r²SCAN+rVV10 at one k-point, without spin. A cell counts as relaxed if no force is over 0.15 eV/Å. A learned potential proposes how the ions follow a strain or a field, and directions in which it slides are pinned. That can leave one cell's modulus a fifth too high. The moduli are Voigt's averages, an upper bound. Neighbours are counted within 1.32 times the cation's usual distance to its three nearest anions, and their means are over the cations. The mean bond length averages each kind of bond's median. The formation energy is from the elements' crystals and molecules, whose runs had their own cutoff and k-meshes, with no correction. The electrons' responses are plain r²SCAN's. The spectrum is of independent electrons on a finer mesh, with the empty bands raised by HSE06's shift. Tauc's line is fitted where α is 30,000 to 200,000 per cm, and no gap is given where it ends well below the cells' lowest transitions. The index is at 633 nm, from ε∞ in a finite field, with that spectrum's dispersion.", "check_against_measurements": {"summary": "Against measurements on dense films and bulk glasses of oxides and oxynitrides, this method's mean error, and its root-mean-square error in a change, were: density 1% low and 5% (45 cases); Young's modulus 18% low and 21% (29 cases); index 1% high and 3% (34 cases); dielectric constant κ 3% low and 37% (76 cases); Tauc gap 13% low and 23% (31 cases, and 1 with no value). Over amorphous materials of all sorts, they were 1% high and 2% for 50 bond lengths, and 1% high and 13% for 53 coordination numbers. No formation energy or thermal conductivity was compared.", "properties": {"density": {"bar": "met", "least_change_taken_as_resolved": "12%"}, "Young's modulus": {"bar": "missed, with an error in a change of 21% (23% among films), against a bar of 11% and 64% for predicting no change", "least_change_taken_as_resolved": "26%"}, "refractive index": {"bar": "missed, with an error in a change of 4.1% among films, against a bar of 3.5% and 19% for predicting no change", "least_change_taken_as_resolved": "7%"}, "dielectric constant κ": {"bar": "missed, with an error in a change of 37% (45% among films), against a bar of 15% and 90% for predicting no change", "least_change_taken_as_resolved": "57%"}, "Tauc gap": {"bar": "missed, with an error in a change of 23%, against a bar of 9% and 39% for predicting no change", "least_change_taken_as_resolved": "26%"}, "mean bond length": {"bar": "missed, with an error in a change of 2.7% among films, against a bar of 2% and 22% for predicting no change", "least_change_taken_as_resolved": "4%"}, "mean coordination number": {"bar": "missed, with an error in a change of 13% (15% among films), against a bar of 10% and 69% for predicting no change", "least_change_taken_as_resolved": "17%"}}}, "atoms_in_the_cell": {"Al": 28, "Hf": 9, "N": 20, "O": 38, "Si": 4}, "density_g_per_cm3": 4.856, "youngs_modulus_gpa": 171.559, "mean_coordination": 4.537, "mean_bond_length_angstrom": 1.902, "formation_energy_ev_per_atom": -2.599, "bulk_modulus_gpa": 145.53, "shear_modulus_gpa": 65.806, "failures": [], "structure_from_the_learned_potential": {"cubic_cell_side_angstrom": 10.474, "positions_angstrom": {"Al": [[2.263, 9.057, 0.635], [0.946, 0.986, 9.245], [1.089, 3.693, 10.392], [0.972, 6.985, 5.768], [7.107, 7.993, 0.98], [5.934, 0.777, 0.561], [1.892, 1.501, 3.89], [5.159, 6.77, 4.446], [3.075, 1.048, 1.212], [10.063, 8.021, 1.673], [8.78, 1.607, 9.635], [9.825, 5.137, 1.628], [5.667, 6.615, 8.759], [8.776, 3.204, 6.869], [8.884, 4.898, 9.546], [8.08, 2.898, 1.722], [2.531, 7.421, 8.9], [7.388, 2.75, 4.248], [9.801, 1.494, 4.571], [0.678, 9.118, 3.709], [6.708, 5.364, 1.312], [6.242, 0.148, 4.768], [1.174, 2.87, 6.648], [4.846, 9.15, 2.637], [3.754, 6.395, 1.556], [3.606, 10.426, 8.765], [5.966, 0.748, 7.854], [10.452, 5.703, 7.72]], "Hf": [[4.082, 2.223, 5.78], [3.406, 9.269, 5.933], [3.332, 5.57, 6.672], [9.698, 8.566, 9.309], [4.826, 3.484, 3.127], [8.218, 10.375, 2.175], [8.727, 6.655, 4.104], [7.98, 7.464, 7.035], [1.517, 4.419, 3.481]], "N": [[8.734, 8.858, 0.677], [3.091, 3.034, 4.013], [7.687, 1.439, 0.677], [2.43, 0.276, 10.104], [9.687, 6.61, 5.916], [8.937, 6.542, 8.615], [8.084, 3.425, 8.575], [6.138, 5.179, 7.514], [6.889, 6.692, 5.215], [8.924, 1.506, 6.166], [4.83, 4.844, 1.388], [4.651, 2.077, 1.23], [9.573, 8.307, 3.403], [6.262, 9.625, 1.562], [5.741, 1.922, 4.486], [1.624, 6.553, 7.474], [8.707, 1.964, 3.203], [8.314, 4.486, 0.784], [9.053, 9.151, 7.322], [5.015, 4.859, 4.904]], "O": [[3.939, 6.299, 8.548], [9.906, 0.126, 9.395], [0.033, 2.332, 9.985], [1.796, 1.59, 2.179], [6.904, 3.817, 2.837], [6.733, 10.371, 6.448], [4.664, 7.374, 2.82], [1.663, 8.51, 5.073], [4.266, 0.48, 7.12], [3.492, 9.869, 1.834], [3.24, 7.549, 0.277], [10.25, 6.573, 0.841], [6.347, 6.673, 10.446], [7.659, 3.969, 5.586], [1.125, 8.888, 1.972], [2.914, 0.651, 5.086], [1.159, 8.361, 9.702], [4.918, 9.486, 4.42], [5.506, 3.655, 9.631], [1.882, 5.593, 5.104], [4.049, 7.324, 5.727], [0.48, 0.3, 4.075], [2.852, 3.566, 6.789], [5.231, 0.348, 9.435], [1.387, 1.471, 7.636], [0.668, 3.994, 1.58], [5.746, 2.483, 7.338], [3.165, 8.902, 7.961], [0.221, 4.817, 9.351], [2.482, 5.732, 2.494], [7.347, 6.729, 2.295], [10.337, 4.018, 6.937], [7.609, 10.032, 3.97], [0.722, 2.636, 4.87], [2.84, 3.573, 10.235], [9.9, 5.173, 3.394], [6.319, 8.01, 8.011], [7.676, 0.783, 8.429]], "Si": [[6.396, 3.672, 8.29], [8.332, 0.148, 7.018], [6.441, 5.141, 5.827], [4.364, 3.544, 0.308]]}}, "structure_relaxed_by_dft": {"cubic_cell_side_angstrom": 10.476, "positions_angstrom": {"Al": [[2.267, 9.054, 0.634], [0.951, 0.979, 9.236], [1.089, 3.692, 10.396], [0.973, 6.981, 5.758], [7.104, 7.994, 0.973], [5.946, 0.761, 0.579], [1.903, 1.489, 3.893], [5.154, 6.78, 4.445], [3.068, 1.049, 1.214], [10.057, 8.034, 1.65], [8.79, 1.591, 9.648], [9.829, 5.139, 1.635], [5.66, 6.616, 8.756], [8.784, 3.218, 6.871], [8.889, 4.905, 9.543], [8.083, 2.89, 1.725], [2.531, 7.419, 8.9], [7.384, 2.755, 4.244], [9.807, 1.502, 4.576], [0.668, 9.128, 3.698], [6.719, 5.351, 1.322], [6.222, 0.153, 4.784], [1.185, 2.883, 6.65], [4.842, 9.149, 2.641], [3.761, 6.385, 1.558], [3.613, 10.423, 8.769], [5.967, 0.748, 7.867], [10.46, 5.712, 7.718]], "Hf": [[4.082, 2.212, 5.796], [3.389, 9.265, 5.936], [3.339, 5.576, 6.659], [9.706, 8.561, 9.301], [4.804, 3.503, 3.14], [8.246, 10.352, 2.212], [8.724, 6.689, 4.092], [7.982, 7.485, 7.021], [1.499, 4.394, 3.494]], "N": [[8.728, 8.852, 0.649], [3.091, 3.008, 4.031], [7.697, 1.425, 0.69], [2.429, 0.272, 10.107], [9.681, 6.613, 5.901], [8.948, 6.548, 8.602], [8.084, 3.436, 8.577], [6.139, 5.184, 7.519], [6.889, 6.704, 5.212], [8.931, 1.522, 6.172], [4.848, 4.843, 1.373], [4.655, 2.072, 1.24], [9.532, 8.373, 3.361], [6.275, 9.621, 1.582], [5.731, 1.93, 4.485], [1.624, 6.57, 7.465], [8.71, 1.971, 3.207], [8.324, 4.481, 0.784], [9.053, 9.166, 7.319], [5.0, 4.876, 4.916]], "O": [[3.932, 6.298, 8.54], [9.913, 0.117, 9.377], [0.036, 2.325, 9.985], [1.78, 1.58, 2.18], [6.896, 3.818, 2.831], [6.732, 10.388, 6.458], [4.662, 7.373, 2.818], [1.657, 8.503, 5.057], [4.272, 0.472, 7.124], [3.497, 9.871, 1.827], [3.237, 7.536, 0.281], [10.277, 6.571, 0.857], [6.353, 6.667, 10.44], [7.652, 3.972, 5.588], [1.119, 8.894, 1.966], [2.91, 0.634, 5.097], [1.165, 8.365, 9.7], [4.907, 9.486, 4.426], [5.514, 3.631, 9.633], [1.873, 5.58, 5.108], [4.045, 7.333, 5.722], [0.481, 0.305, 4.086], [2.863, 3.576, 6.794], [5.235, 0.345, 9.446], [1.403, 1.479, 7.633], [0.662, 3.988, 1.586], [5.74, 2.482, 7.34], [3.163, 8.901, 7.966], [0.229, 4.816, 9.349], [2.531, 5.667, 2.514], [7.36, 6.729, 2.287], [10.345, 4.03, 6.933], [7.606, 10.06, 4.001], [0.731, 2.642, 4.872], [2.843, 3.569, 10.25], [9.892, 5.191, 3.402], [6.311, 8.012, 8.0], [7.68, 0.799, 8.434]], "Si": [[6.398, 3.672, 8.289], [8.336, 0.165, 7.019], [6.437, 5.152, 5.827], [4.377, 3.535, 0.315]]}}, "run_times": ["melt and quench on the learned potential PET-MAD-S 1.6 (with VASP's single points, to correct its pressure), 6 runs (99 to 101 atoms): 6,089 to 6,901 s each on 4 vCPUs (AMD EPYC, Intel Xeon).", "r²SCAN+rVV10 relaxation in VASP, 6 runs (99 to 101 atoms): 193 to 467 s each on 16 vCPUs (AMD EPYC, Intel Xeon).", "r²SCAN response to a field in VASP, 4 runs (99 to 101 atoms): 816 to 1,156 s each on 16 vCPUs (AMD EPYC).", "r²SCAN+rVV10 force constants in VASP, 4 runs (99 to 101 atoms): 428 to 696 s each on 16 vCPUs (AMD EPYC).", "r²SCAN+rVV10 elastic constants in VASP, 6 runs (99 to 101 atoms): 521 to 914 s each on 16 vCPUs (AMD EPYC, Intel Xeon).", "HSE06 levels in VASP, 4 runs (99 to 101 atoms): 102 to 170 s each on 16 vCPUs (AMD EPYC, Intel Xeon).", "r²SCAN optical spectrum in VASP, 4 runs (99 to 101 atoms): 558 to 768 s each on 16 vCPUs (AMD EPYC)."]}